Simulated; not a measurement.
{"material": "amorphous Ge₂₃Te₆₆Se₁₁", "nominal_atomic_percent": {"Ge": 23.0, "Se": 11.0, "Te": 66.0}, "how_its_cells_were_made": "A learned potential (a NEP) cooled 6 melts of about 100 atoms (starting temperature 1200 K) at 0.7 K/ps, under 0.3 GPa, and another, PET-MAD, annealed them. VASP, in r²SCAN+rVV10 without spin, then relaxed each glass's atoms and volume at 0 K. The melts were cooled under a load, which was chosen to bring six trial glasses near their measured densities. So fast a quench leaves more disorder than a real glass has, and the composition may really crystallise or unmix.", "cell": "Number 4 of 6. One cell's values scatter about the glass's.", "atoms_in_the_cell": {"Ge": 23, "Se": 11, "Te": 66}, "structure": {"method": "A learned potential's quench, last relaxed in r²SCAN+rVV10 by our DFT code.", "cubic_cell_side_angstrom": 15.177, "positions_angstrom": {"Ge": [[4.23, 2.76, 14.41], [6.94, 12.44, 9.85], [5.88, 14.67, 9.93], [12.28, 6.64, 4.4], [8.23, 8.43, 1.6], [8.26, 11.16, 6.68], [5.25, 11.09, 8.7], [14.21, 3.97, 5.81], [14.67, 0.92, 3.16], [4.06, 14.7, 8.21], [0.63, 10.25, 4.73], [1.01, 8.01, 10.5], [2.26, 13.28, 5.21], [12.9, 8.64, 11.9], [1.04, 1.16, 7.11], [9.24, 9.38, 13.69], [13.82, 14.7, 11.93], [5.2, 12.89, 13.35], [14.56, 10.21, 12.78], [7.41, 0.64, 0.82], [4.22, 7.29, 8.89], [11.29, 1.12, 9.65], [1.73, 4.96, 14.22]], "Se": [[2.87, 10.99, 5.02], [4.69, 14.83, 12.0], [4.68, 9.26, 10.15], [14.06, 6.88, 10.8], [8.92, 12.53, 8.55], [5.89, 10.85, 6.46], [4.07, 4.99, 15.16], [13.3, 6.07, 6.52], [14.52, 2.69, 7.8], [1.13, 4.46, 4.8], [2.68, 1.37, 8.84]], "Te": [[6.75, 8.66, 3.71], [4.39, 14.8, 5.6], [13.27, 12.38, 13.48], [10.17, 6.0, 11.63], [6.11, 6.43, 7.36], [9.35, 0.12, 11.1], [7.02, 11.34, 12.23], [5.56, 13.77, 0.6], [9.24, 4.45, 8.0], [11.41, 5.83, 9.15], [3.44, 7.65, 4.49], [3.01, 12.36, 8.71], [3.26, 1.02, 1.01], [6.34, 2.41, 6.81], [9.6, 2.63, 1.59], [9.06, 13.99, 14.91], [12.74, 2.96, 3.85], [9.8, 5.77, 4.43], [1.57, 13.43, 14.09], [10.73, 3.5, 12.9], [1.35, 13.68, 2.73], [4.51, 4.68, 3.51], [14.44, 11.85, 3.16], [9.86, 6.37, 1.74], [10.74, 11.67, 12.43], [8.35, 14.69, 4.34], [11.65, 7.64, 13.99], [0.36, 9.08, 14.89], [7.39, 1.58, 9.66], [0.79, 7.79, 3.79], [11.11, 0.29, 13.84], [0.88, 10.65, 10.74], [2.69, 7.17, 12.44], [6.76, 2.22, 13.76], [12.73, 15.11, 4.97], [1.04, 2.8, 1.18], [9.7, 10.49, 0.93], [14.95, 10.49, 7.15], [4.37, 5.5, 10.85], [13.17, 15.17, 0.79], [7.09, 5.89, 11.33], [5.66, 2.21, 2.85], [12.31, 9.28, 4.17], [12.68, 2.77, 11.15], [1.75, 7.11, 8.15], [3.21, 11.24, 13.84], [2.37, 2.86, 12.57], [12.86, 9.43, 0.69], [4.24, 4.11, 6.28], [0.26, 13.81, 6.92], [9.21, 8.77, 6.58], [7.99, 4.41, 0.04], [6.8, 8.13, 14.68], [12.9, 14.26, 9.45], [8.15, 2.77, 4.06], [1.13, 13.93, 11.38], [11.3, 9.96, 10.32], [12.18, 9.66, 6.91], [13.42, 5.38, 2.45], [9.14, 11.98, 4.42], [7.99, 7.75, 9.04], [10.75, 15.09, 2.96], [4.58, 8.46, 1.99], [14.92, 1.51, 14.27], [1.85, 2.0, 4.72], [10.65, 2.15, 7.31]]}}, "density": {"method": "The volume that VASP's r²SCAN+rVV10 gave after the learned potential's quench.", "known_error": "It was about 4% under the measured density in 32 chalcogenide glasses and films.", "g_per_cm3": 5.21}, "thermal_conductivity": {"method": "Calculated by the harmonic theory of Allen and Feldman, in r²SCAN+rVV10 without spin, by our plane-wave PAW DFT code. That relaxed the cell's atoms again at its volume, to 0.003 eV/Å, and found its force constants by perturbation theory, at 300 eV and Γ. They were interpolated to 4×4×4 wavevectors, with the long-ranged forces of the Born charges. A mode's diffusivity sums its couplings to the others by the heat flux, and we gave that sum's delta function a Gaussian's standard deviation of 0.29 meV, which is four spacings of the lower half of the modes. The modes have Bose–Einstein statistics, and the structure is frozen at every temperature. Anharmonicity, the long free paths of sound waves, any electrons' heat and a film's interfaces are left out.", "known_error": "It usually reads low, and it failed its check on changes. For about 35 chalcogenide glasses and films at room temperature, it gave a median of about 0.75 of the measured value, and 0.6 to 1.15 for eight in ten. Most bulk selenides read about 0.7, as did Ge₂Sb₂Te₅, the best-measured film, while one laboratory's films and two Te-rich glasses mostly read high. It followed the changes among bulk Ge–Ga–Se glasses, but among like tellurides it did worse than assuming none. Other temperatures are unchecked, and many such glasses soften or crystallise below 600 K.", "at_300_k_w_per_m_k": 0.125, "along_x_y_and_z_at_300_k_w_per_m_k": [0.147, 0.125, 0.102], "by_temperature_w_per_m_k": {"100 K": 0.118, "150 K": 0.122, "200 K": 0.123, "250 K": 0.124, "300 K": 0.125, "400 K": 0.125, "500 K": 0.125, "600 K": 0.125}}, "dielectric_response": {"method": "Perturbation theory in r²SCAN+rVV10 by our DFT code, on one shifted k-point, with the ions' part from the harmonic modes at Γ. One soft mode can dominate that part in a cell.", "known_error": "These weren't checked against measurements, and defect levels in a quenched cell's gap can inflate them. In 99 chalcogenide cells the electronic constant was a median 6% above that of a method in VASP, and the static one 9%. In this cell, the program warned that the k-points may be too few for this response.", "electronic_dielectric_constant": 16.5, "static_dielectric_constant": 32.0, "mean_born_charges_e": {"Ge": 2.16, "Se": -1.7, "Te": -0.47}}, "run_times": ["r²SCAN+rVV10 relaxation, perturbation theory with a field and Allen–Feldman sums in our DFT code (100 atoms): 3,243 s on 16 vCPUs (AMD EPYC)."]}